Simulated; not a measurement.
{"formula": "LiNbAs2O7", "space_group": "P1", "property": "electric field gradients and quadrupole couplings", "method": {"name": "r²SCAN", "program": "dft", "known_error": "In our tests on 74 crystals, 83 quadrupole couplings of various elements lay typically 10% from the measured ones, and within 25% four times in five, though small ones can be far off."}, "notes": ["The gradients are for atoms at rest. Vzz is the tensor's principal value of largest size. A coupling is the size of eQVzz/h, for the isotope's tabulated quadrupole moment Q (Stone, IAEA, INDC(NDS)-0833, 2021). A site's number counts its element's sites in the structure's order.", "The remaining notes are on the crystal's structure and ground state.", "In a wide-gap oxide of Ti, V, Nb, Ta, Mo or W, the gap in r²SCAN is typically 0 to 15% below the measured edge of absorption, by our tests."], "values": {"sites": {"Li": {"Vzz_1e21_V_per_m2": 0.16, "asymmetry": 0.46, "isotope": "7Li", "quadrupole_coupling_size_MHz": 0.155, "highest_NQR_line_MHz": 0.08}, "Nb": {"Vzz_1e21_V_per_m2": 7.24, "asymmetry": 0.38, "isotope": "93Nb", "quadrupole_coupling_size_MHz": 56.0, "highest_NQR_line_MHz": 9.23}, "As1": {"Vzz_1e21_V_per_m2": 7.25, "asymmetry": 0.27, "Vzz_axis": "towards a neighbouring O", "isotope": "75As", "quadrupole_coupling_size_MHz": 54.6, "highest_NQR_line_MHz": 27.6}, "As2": {"Vzz_1e21_V_per_m2": -27.2, "asymmetry": 0.55, "Vzz_axis": "at 57° to its shortest bond (to O)", "isotope": "75As", "quadrupole_coupling_size_MHz": 204, "highest_NQR_line_MHz": 107}, "O1": {"Vzz_1e21_V_per_m2": 14.4, "asymmetry": 0.51, "isotope": "17O", "quadrupole_coupling_size_MHz": 8.94, "highest_NQR_line_MHz": 2.56}, "O2": {"Vzz_1e21_V_per_m2": -3.23, "asymmetry": 0.32, "isotope": "17O", "quadrupole_coupling_size_MHz": 2.0, "highest_NQR_line_MHz": 0.588}, "O3": {"Vzz_1e21_V_per_m2": 13.8, "asymmetry": 0.19, "isotope": "17O", "quadrupole_coupling_size_MHz": 8.56, "highest_NQR_line_MHz": 2.55}, "O4": {"Vzz_1e21_V_per_m2": 9.17, "asymmetry": 0.27, "isotope": "17O", "quadrupole_coupling_size_MHz": 5.67, "highest_NQR_line_MHz": 1.68}, "O5": {"Vzz_1e21_V_per_m2": 9.21, "asymmetry": 0.39, "isotope": "17O", "quadrupole_coupling_size_MHz": 5.7, "highest_NQR_line_MHz": 1.66}, "O6": {"Vzz_1e21_V_per_m2": 13.3, "asymmetry": 0.22, "isotope": "17O", "quadrupole_coupling_size_MHz": 8.22, "highest_NQR_line_MHz": 2.44}, "O7": {"Vzz_1e21_V_per_m2": 13.4, "asymmetry": 0.17, "isotope": "17O", "quadrupole_coupling_size_MHz": 8.32, "highest_NQR_line_MHz": 2.48}}}, "structure": {"cell": {"a": 5.055, "b": 5.184, "c": 6.157, "alpha": 109.6, "beta": 100.72, "gamma": 98.46}, "sites": [["Li", "1a", 0, 0, 0], ["Nb", "1a", 0.6222, 0.1454, 0.419], ["As", "1a", 0.1133, 0.7412, 0.5537], ["As", "1a", 0.466, 0.5383, 0.96], ["O", "1a", 0.2137, 0.705, 0.8228], ["O", "1a", 0.3211, 0.1767, 0.2532], ["O", "1a", 0.3975, 0.8043, 0.4601], ["O", "1a", 0.6309, 0.4143, 0.732], ["O", "1a", 0.7106, 0.8586, 0.133], ["O", "1a", 0.8906, 0.4387, 0.3637], ["O", "1a", 0.9639, 0.0148, 0.636]], "relaxed_in": "r²SCAN", "starting_structure": "a calculated one from the Alexandria database"}, "ground_state": {"method": "r²SCAN", "program": "dft", "energy_above_hull_meV_per_atom": 50, "magnetic_order": "none"}, "notes_on_the_results": {"notes": ["By Löwdin's projections, As1's p orbital along the axis of Vzz holds 0.66 electrons, and the two across it 0.66 each on average; As2's p orbital along the axis of Vzz holds 0.93 electrons, and the two across it 0.55 each on average. These counts move charge from anions to cations, so they compare only between sites with like neighbours, and to about 0.03 electron. In our tests such counts followed large changes of a gradient, but not always those of about 10%."]}, "run_times": {"this_property": ["r²SCAN single point with electric field gradients (11 atoms, 280 k-points): 14 s on 16 vCPUs (Intel Xeon).", "r²SCAN single point (11 atoms, 280 k-points): 19 s on 16 vCPUs (Intel Xeon).", "Together these used 8.8 vCPU-minutes."]}}